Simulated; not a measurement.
{"formula": "Tl3CaPu2Te6", "space_group": "C2/m", "property": "orbital make-up of the electronic states", "method": {"name": "r²SCAN+rVV10, with Löwdin's projections of the states", "program": "our DFT code", "known_error": "In our tests on 61 crystals, our DFT code and VASP agreed within 0.05 eV on a centre and 1 point on a share nine times in ten, but another choice of orbitals often changes a share by 10 to 60% of itself, and typically moves a centre by 0.1 eV, or by 0.3 for an early metal's d and 0.7 for a metal's p."}, "notes": ["Our DFT code projects the states on free atoms' orbitals, made orthogonal by Löwdin's method, and our own script averages over energy, so counts and shares are approximate.", "A shell's centre is the mean energy of the middle 80% of its filled states, over all its element's atoms, and its marks are the means around their 10% and 90% points. Its count includes its share of the bonds, so a formally empty shell has one too.", "Energies are from the Fermi level, and states are counted down to −12 eV, or −17 for Tl 6s, Tl 6p, Pu 6d, Te 5s and Te 5p. A shell may have gaps between its marks, so its centre is a mean and needn't be a level. Weight in a distant band can pull a mark far out, and the centre too.", "In reality the 5f states of Pu are much changed by spin–orbit coupling and by correlation, which are left out, so their figures are only a rough guide.", "Densities of states are of both spins, and are converged to about 5%, except beside narrow peaks and in dips. Those at the Fermi level are averaged over about 0.1 eV, so beside a steep edge they take in its tail.", "The rest of the states lies in shells that aren't named, such as most elements' outer s, or in no orbital, as between the atoms. Most metals' empty p shells aren't projected on, so their neighbours' counts and shares take in part of that weight.", "The empty d shell of Ca is projected on for the shares, and not for the counts.", "The d shells of Ca and Pu are wide enough to take in part of the neighbours' states, so their weight in the filled states and at the Fermi level can be too high.", "These states are calculated without spin–orbit coupling, which would split Te 5p and Tl 6p.", "The remaining notes are on the crystal's structure and ground state.", "A partly filled 5f shell has several states in r²SCAN, and a calculation can end in one that is up to 0.1 eV per atom above the lowest, with another gap and another ranking of the magnetic orders. In our tests, r²SCAN's volumes for metals with moments on plutonium ran from 6% too small to 10% too large.", "The ground state's moments on plutonium are the spins alone, without the orbital moments that spin–orbit coupling brings. The real moments on plutonium, and their order, may be quite different, and in many such metals they vanish.", "DFT can miss strong correlation in the 5f bands of plutonium, so the real states at the Fermi level may be quite different.", "r²SCAN+rVV10 can give a metal moments that are too large, or that the real one lacks, and can choose the wrong order."], "caution": "The crystal's structure or ground state is in some doubt; see the notes after the results.", "values": {"filled_shells": {"Tl 6s": {"electrons_per_atom": 1.9, "centre_eV": -4.67, "lower_mark_eV": -5.7, "upper_mark_eV": -1.0}, "Tl 6p": {"electrons_per_atom": 1.1, "centre_eV": null, "lower_mark_eV": null, "upper_mark_eV": -1.3}, "Pu 6d": {"electrons_per_atom": 2.3, "centre_eV": null, "lower_mark_eV": null, "upper_mark_eV": -1.1}, "Pu 5f": {"electrons_per_atom": 5.3, "centre_eV": -1.21, "lower_mark_eV": -2.0, "upper_mark_eV": -0.3}, "Te 5s": {"electrons_per_atom": 1.7, "centre_eV": -10.46, "lower_mark_eV": -11.2, "upper_mark_eV": -9.0}, "Te 5p": {"electrons_per_atom": 4.5, "centre_eV": -1.93, "lower_mark_eV": -3.7, "upper_mark_eV": -0.8}}, "states_at_the_fermi_level_per_eV_per_atom": 0.35, "mean_states_per_eV_per_atom_in_ranges_from_the_fermi_level": {"−1.5 to 0 eV": 1.04, "−0.3 to 0 eV": 0.33, "0 to 0.3 eV": 0.32, "0 to 1.5 eV": 0.28}, "shares_at_the_fermi_level_percent": {"Pu 5f": 84, "Te 5p": 11, "Pu 6d": 1, "Tl 6s": 1, "Tl 6p": 1, "the rest": 1}, "states_at_the_fermi_level_per_eV_per_atom_of_its_element": {"Tl 6s": 0.014, "Tl 6p": 0.013, "Ca 3d": 0.019, "Pu 6d": 0.029, "Pu 5f": 1.74, "Te 5s": 0.002, "Te 5p": 0.078}}, "structure": {"cell": {"a": 7.8, "b": 13.427, "c": 8.412, "beta": 107.87}, "sites": [["Tl", "2a", 0, 0, 0], ["Tl", "4g", 0, 0.3359, 0], ["Ca", "2d", 0, 0.5, 0.5], ["Pu", "4h", 0, 0.1674, 0.5], ["Te", "4i", 0.2297, 0, 0.7157], ["Te", "8j", 0.2449, 0.3292, 0.7206]], "relaxed_in": "r²SCAN+rVV10", "starting_structure": "a calculated one from the Alexandria database"}, "ground_state": {"method": "r²SCAN+rVV10", "program": "our DFT code", "energy_above_hull_meV_per_atom": 18, "magnetic_order": "antiferromagnetic"}, "notes_on_the_results": {"notes": ["Part of Tl 6p lies far down, among the s bands, which pull its lower mark down to −10.5 eV, and can pull its centre too, which comes out at −3.69 eV, so neither is given as a value.", "Part of Pu 6d lies far down, among the s bands, which pull its lower mark down to −10.5 eV, and can pull its centre too, which comes out at −3.46 eV, so neither is given as a value.", "Within 1.5 eV of the Fermi level the density of states, per eV and atom and averaged over about 0.1 eV, is highest (1.84) at the lower end of that range. Within 1.5 eV of the Fermi level it is lowest (0.000) at +1.40 eV.", "The remaining notes are on the crystal's structure and ground state.", "In its magnetic order, a distortion strains the crystal by up to 0.7%, which is averaged out in the structure that is given."]}, "run_times": {"this_property": ["Our DFT code, r²SCAN+rVV10 single point with density of states, 2 runs (24 atoms, 60 k-points, 432-point k-mesh for the density of states, spin-polarised): 11 to 15 min each on 16 vCPUs.", "Of these, the runs added for the analysis of the shells (methods run: r²SCAN+rVV10) used 3.9 vCPU-hours.", "Of these, the runs added for the analysis of the Fermi level (methods run: r²SCAN+rVV10) used 3.0 vCPU-hours.", "A calculation may also rest on runs that weren't added for it."]}}